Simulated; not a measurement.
{"formula": "K4Sc3UTe8", "space_group": "R-3m", "property": "relaxed structure and formation energy", "method": {"name": "r²SCAN+rVV10", "program": "dft", "known_error": "On compounds of Pa to Cm in our tests, with or without rVV10, it missed over 50 measured formation enthalpies by 0.07 to 0.08 eV per atom and 147 volumes by 2.2% on average. Its competing phases and elements may have used any of our builds. Put on one zero, their energies agreed within 0.13 meV per atom in nine of ten, but about one magnetic run in fifty ended in another state."}, "notes": ["A learned potential took the relaxation's first steps, and DFT finished it. No distortion of lower symmetry was looked for, except any that an order of spins or orbitals brings, so the crystal may be unstable against one.", "The values with spin–orbit coupling rest on a further run, with no atom moved and the spins started along c. All the others leave it out. With Pa to Cm we haven't tested the coupling's effect on the formation energy against measurement, and it can differ much between functionals and between programs.", "The hull is built from a list of measured and predicted phases of these elements, in the same method. Most of those were relaxed by a learned potential and then loosely by DFT, which in a few left the potential's cell as it was.", "In our tests the cohesive energies of 22 transition metals missed by 0.4 eV per atom on average, and a compound carries its elements' errors in proportion.", "In our tests the cohesive energies of Th to Cm missed by up to 1 eV per atom.", "A label such as K1 counts that element's sites, in the structure's order.", "The formation energy is relative to bcc K, hcp Sc (ferromagnetic in r²SCAN+rVV10, unlike the real metal; the moments lower that metal by about 40 meV per Sc atom), α-U and trigonal Te.", "Our list of phases has no other structure of this formula, so none was compared.", "A partly filled 5f shell has several states in r²SCAN, and a calculation can end in one that is up to 0.1 eV per atom above the lowest, with another gap and another ranking of the magnetic orders.", "The moments on uranium are the spins alone, without the orbital moment, which opposes the spin and is usually as large or larger. The real moments on uranium, and their order, may be quite different, or they may vanish.", "Uranium has no stable isotope, so this crystal is radioactive.", "With spin–orbit coupling a gap in r²SCAN+rVV10 is usually too narrow, so it needn't be nearer the real one than the gap without.", "r²SCAN+rVV10 can choose the wrong magnetic order, or give one to a crystal that really has none."], "caution": "Some of these results are doubtful; see the notes after them.", "values": {"formation_energy_eV_per_atom": -1.412, "energy_above_hull_meV_per_atom": 13, "cohesive_energy_eV_per_atom": 4.06, "band_gap_eV": 0.13, "density_g_per_cm3": 4.84, "volume_Å3_per_atom": 33.27, "magnetic_order": "ferromagnetic", "kind_of_order_is_decided_in_this_method": false, "net_moment_μB_per_formula_unit": 3.0, "formation_energy_with_spin_orbit_eV_per_atom": -1.399, "band_gap_with_spin_orbit_eV": 0.0, "dimensions_of_bonding": 3, "is_polar": false, "nearest_neighbours_Å": {"Sc–Te": 2.97, "U–Te": 3.12, "K–Te": 3.37}, "neighbours": {"K1": "6 Te at 3.37 Å [KTe₆ octahedron, angles 76 to 104°]", "K2": "6 Te at 3.50 Å [KTe₆ octahedron, angles 77 to 103°]", "Sc": "6 Te (4 at 2.97 and 2 at 2.99 Å) [ScTe₆ octahedron, angles 86 to 94°]", "U": "6 Te at 3.12 Å [UTe₆ octahedron, angles 86 to 94°]", "Te1": "3 Sc at 2.99 Å and 3 K at 3.50 Å", "Te2": "2 Sc at 2.97 Å, 1 U at 3.12 Å and 3 K (1 at 3.37 and 2 at 3.50 Å)"}, "lowest_mixture_of_other_formulas": [{"formula": "KScTe2", "space_group": "R-3m", "share_of_atoms": 0.75, "formation_energy_eV_per_atom": -1.485, "structure_is_by_analogy": true}, {"formula": "KUTe2", "space_group": "R-3m", "share_of_atoms": 0.25, "formation_energy_eV_per_atom": -1.249, "structure_is_from": "Alexandria"}], "energy_above_that_mixture_meV_per_atom": 13}, "structure": {"cell": {"a": 8.719, "c": 24.257}, "sites": [["K", "3a", 0, 0, 0], ["K", "9e", 0.5, 0, 0], ["Sc", "9d", 0.5, 0, 0.5], ["U", "3b", 0, 0, 0.5], ["Te", "6c", 0, 0, 0.2329], ["Te", "18h", 0.1588, 0.8412, 0.0978]], "relaxed_in": "r²SCAN+rVV10", "before_relaxation": {"source": "a calculated one from the Alexandria database", "space_group": "R-3m", "cell": {"a": 8.725, "c": 24.663}, "sites": [["K", "3a", 0, 0, 0], ["K", "9e", 0.5, 0, 0], ["Sc", "9d", 0.5, 0, 0.5], ["U", "3b", 0, 0, 0.5], ["Te", "6c", 0, 0, 0.2322], ["Te", "18h", 0.1606, 0.8394, 0.099]]}}, "notes_on_the_results": {"notes": ["Through its 6 Te, Sc shares edges with 4 Sc and 2 U. Through its 6 Te, U shares edges with 6 Sc. That count leaves out K.", "The magnetic order is undecided, since the lowest states are too close to rank with confidence.", "Whether the band gap is direct is left open, since the calculated cell is nearly 4 copies of a smaller one, whose bands it folds together.", "With spin–orbit coupling any gap is at most 0.02 eV.", "In r²SCAN+rVV10, a gap as narrow as this crystal's is often half the real one, or less."]}, "run_times": {"relaxation_and_ground_state": ["The learned potential PET-OMat, first guess at the structure, which DFT may not use (16 atoms): 7 s on 4 vCPUs (AMD EPYC).", "r²SCAN+rVV10 single point, 4 runs (16 atoms, spin-polarised): from 2.9 min (32 k-points, light settings) to 13 min (25 k-points) on 4 vCPUs (Intel Xeon), summing to 23 min.", "r²SCAN+rVV10 single point, 7 runs (spin-polarised): from 66 s (32 atoms, 16 k-points, light settings) to 6.8 min (32 atoms, 49 k-points) on 16 vCPUs, summing to 26 min.", "r²SCAN+rVV10 relaxation (16 atoms, 108 k-points, spin-polarised, 6 steps): 6.7 min on 16 vCPUs (Intel Xeon).", "r²SCAN+rVV10 single point (16 atoms, 25 k-points, light settings): 13 s on 4 vCPUs (Intel Xeon).", "r²SCAN+rVV10 single point with band energies, 3 runs (16 atoms, spin-polarised): from 2.5 min (25 k-points, bands at 11 k-points) to 6.3 min (98 k-points, bands at 4 k-points) on 16 vCPUs (Intel Xeon), summing to 15 min.", "r²SCAN+rVV10+SOC single point with band energies (16 atoms, 25 k-points, bands at 11 k-points): 4.4 min on 16 vCPUs (Intel Xeon).", "Together these used 15 vCPU-hours."]}}